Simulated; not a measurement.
{"formula": "HgNp(SO4)2", "space_group": "P-3m1", "property": "band gap", "method": {"name": "HSE06, without phonons or spin–orbit coupling", "program": "dft", "known_error": "We have no test on such magnets, and in our tests on four magnetic dioxides of actinides HSE06 missed the measured gap by 0.3 eV on average."}, "notes": ["Whether the gap is direct is judged in the zone of the magnetic cell, which is twice as large as the crystal's primitive cell and folds its bands.", "Spin–orbit coupling, which is left out, splits a partly filled f shell, and may change this gap markedly.", "The remaining notes are on the crystal's structure and ground state.", "A partly filled 5f shell has several states in r²SCAN, and a calculation can end in one that is up to 0.1 eV per atom above the lowest, with another gap and another ranking of the magnetic orders.", "The ground state's moments on neptunium are the spins alone, without the orbital moments that spin–orbit coupling brings. The real moments on neptunium, and their order, may be quite different, or they may vanish.", "r²SCAN puts the filled 5f levels of neptunium too high and the empty ones too low, so the real gap may be much wider than r²SCAN's, as it was by 1.5 to 2 eV in our tests of three dioxides.", "r²SCAN+rVV10 can choose the wrong magnetic order, or give one to a crystal that really has none."], "caution": "The crystal's structure or ground state is in some doubt; see the notes after the results.", "values": {"band_gap_eV": 1.58, "gap_type": "indirect", "least_direct_gap_eV": 1.62, "band_gap_with_spin_orbit_eV": null}, "structure": {"cell": {"a": 5.755, "c": 7.158}, "sites": [["Hg", "1a", 0, 0, 0], ["Np", "1b", 0, 0, 0.5], ["S", "2d", "1/3", "2/3", 0.2643], ["O", "2d", "1/3", "2/3", 0.0655], ["O", "6i", 0.195, 0.805, 0.3453]], "relaxed_in": "r²SCAN+rVV10", "starting_structure": "a calculated one from the Alexandria database"}, "ground_state": {"method": "r²SCAN+rVV10", "program": "dft", "energy_above_hull_meV_per_atom": 60, "band_gap_eV": 0.73, "band_gap_with_spin_orbit_eV": 0.73, "magnetic_order": "antiferromagnetic"}, "notes_on_the_results": {"notes": ["HSE06 with spin–orbit coupling isn't set up here for magnets. The change that the coupling makes in r²SCAN+rVV10 would leave a gap of 1.58 eV, but what it does to this partly filled shell there needn't hold in HSE06.", "The remaining notes are on the crystal's structure and ground state.", "The crystal's relaxation moved far from the starting structure.", "The crystal's strongest bonds, judged by their lengths, formed layers before its relaxation, and now form a three-dimensional network."]}, "run_times": {"this_property": ["HSE06 single point with band energies, 2 runs (24 atoms, 18 k-points, bands at 8 k-points, spin-polarised): 6.7 to 11 min each on 16 vCPUs (Intel Xeon).", "PBEsol+U single point, 2 runs (24 atoms, 8 k-points, spin-polarised): 27 to 39 s each on 4 vCPUs (Intel Xeon).", "PBEsol+U search for the lowest filling of the orbitals (24 atoms, 8 k-points, spin-polarised, light settings): 4.1 min on 4 vCPUs (Intel Xeon).", "Together these used 5.0 vCPU-hours."]}}